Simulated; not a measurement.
{"formula": "Fe2Sb3Se", "space_group": "Pm", "property": "Bader charges", "method": {"name": "r²SCAN, with Bader's analysis of the density", "program": "our DFT code", "known_error": "In our tests on over 100 crystals, our DFT code's and VASP's mean charges of an element differed by 0.01 e in the median, and by about 0.3 e at most, in perchlorates, where our DFT code's match a calculation with all the electrons."}, "notes": ["Sites are numbered by element in the order of the structure's list, and are given only where an element's atoms differ by 0.05 e or more.", "A Bader charge is not an oxidation state: in a salt it's usually smaller, and in an alloy it also counts how the atoms share the space.", "Our own script averages the atoms' charges, and gives any maximum of the density on a bond between two like atoms of a non-metal or metalloid to those atoms.", "Electrons between the atoms, as in an electride, count as an atom's unless the density has a maximum there.", "The values leave out spin–orbit coupling.", "The remaining notes are on the crystal's structure and ground state.", "r²SCAN can give a metal moments that are too large, or that the real one lacks, and can choose the wrong order.", "r²SCAN puts the magnetic metals Cr, Fe and Co too low in energy beside many of their compounds, so this crystal's energy above the hull may be too high."], "values": {"mean_charges_e": {"Fe": 0.25, "Sb": 0.04, "Se": -0.61}, "charges_of_unlike_sites_e": {"Fe1": 0.29, "Fe2": 0.2, "Sb1": -0.04, "Sb2": 0.01, "Sb3": 0.14}, "mean_basin_volumes_Å3": {"Fe": 12.6, "Sb": 24.3, "Se": 22.7}}, "structure": {"cell": {"a": 5.452, "b": 3.463, "c": 6.394, "beta": 91.58}, "sites": [["Fe", "1a", 0, 0, 0], ["Fe", "1b", 0.4731, 0.5, 0.4808], ["Sb", "1a", 0.1792, 0, 0.6372], ["Sb", "1a", 0.7827, 0, 0.3457], ["Sb", "1b", 0.6853, 0.5, 0.8505], ["Se", "1b", 0.286, 0.5, 0.1298]], "relaxed_in": "r²SCAN", "starting_structure": "a calculated one from the Open Quantum Materials Database"}, "ground_state": {"method": "r²SCAN", "program": "our DFT code", "energy_above_hull_meV_per_atom": 121, "magnetic_order": "ferrimagnetic"}, "run_times": {"this_property": ["Our DFT code, r²SCAN single point with Bader charges (6 atoms, 720 k-points, spin-polarised): 86 s on 16 vCPUs (AMD EPYC)."]}}